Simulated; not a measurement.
{"formula": "FeTe2", "space_group": "Pnnm", "property": "the paramagnet's gap, local moments and mass enhancement, from its d electrons' repulsion", "method": {"name": "DFT+DMFT, starting from the crystal as relaxed in r²SCAN", "program": "w2dynamics 1.1.5; Quantum ESPRESSO 7.5; TRIQS 4.0.2", "settings": {"double_counting": "fixed", "kelvin": 600, "anion_u": true}, "run_in": "r²SCAN+DMFT at 600 K with a fixed double counting", "by_quantity": ["band gap: r²SCAN+DMFT at 600 K with a fixed double counting, paramagnetic"], "in_general": "Dynamical mean-field theory solves open d shells' density–density repulsion by quantum Monte Carlo, without magnetic order, spin–orbit coupling or correlations between atoms. It starts from DFT, with a fixed U lowering anions' p levels. U is from linear response (±0.5 eV), and J 70% of the atom's. Gaps are mostly within 1 eV of measurement (Fe₂O₃'s is nearly doubled), γ within about threefold. Some Mott insulators stay metallic. Its bands are r²SCAN's, or PBEsol's if that loop fails, lets a d count run away or loses a high spin. In our tests its gaps on r²SCAN's and PBEsol's bands differed by up to about 0.8 eV, either way. On r²SCAN's its γ was lower in 9 of 10 metals, typically by 15%, and so further below measurement in 8. On r²SCAN's bands over a third of the high-spin oxides of Mn, Fe and Co didn't settle, and so got no values. On PBEsol's, the fluoride MnF₂'s gap is 2 to 4 eV too narrow. Quantum ESPRESSO gives the bands and U. TRIQS gives the orbitals and lattice sums, and w2dynamics the Monte Carlo, which TRIQS repeats. Our own scripts run the loop, fit the self-energy, and derive gaps, masses and γ.", "caveats": ["A broad band may give none, though it holds many states. The gap is found from a self-energy that is continued from imaginary frequencies, so gaps that differ by under about 0.4 eV may differ only by noise.", "Hund's coupling, the double counting and the use of a U on anions were chosen here to suit measured gaps, masses and heat capacities, perhaps including this crystal's."]}, "notes": ["DFT+DMFT of the paramagnet at 600 K, by w2dynamics and TRIQS on Quantum ESPRESSO's r²SCAN bands without spin (with a GGA's pseudopotentials). The p levels are lowered by a fixed U, from linear response in other compounds: 2 eV on Te. The d shells have U from linear response in PBEsol and J at 70% of the free atom's: 6.7 and 0.82 eV for Fe. The double counting is fixed at the bands' own d counts, which holds the shells near those, in place of the density's feedback."], "values": {"paramagnet's_state_by_DMFT_(insulator_semimetal_bad_metal_damped_metal_or_Fermi_liquid)": "insulator", "paramagnet's_gap_by_DMFT_in_eV": 0.6, "magnetic_ions'_share_of_the_states_at_the_poorer_edge_of_the_gap_by_DMFT_taken_as_0_if_there_is_no_gap_or_a_wide_band_sets_it_in_%": 0, "mass_enhancement_by_DMFT": null, "electronic_heat_capacity_coefficient_γ_by_DMFT_per_formula_unit_in_mJ/(mol_K²)": null, "paramagnet's_largest_lasting_local_moment_along_one_axis_by_DMFT_in_μB": 0.0, "largest_instantaneous_local_moment_along_one_axis_by_DMFT_in_μB": 1.41}, "structure": {"cell": {"a": 5.246, "b": 6.246, "c": 3.88}, "sites": [["Fe", "2a", 0, 0, 0], ["Te", "4g", 0.2241, 0.363, 0]], "relaxed_in": "r²SCAN", "starting_structure": "a calculated one from the Materials Project"}, "notes_on_the_results": {"notes": ["The paramagnet is an insulator, with a gap of 0.6 eV, where the bands have a gap of 0.6 eV. In their nearest 0.5 eV, the main bodies of states are 86% Fe d on the filled side and 61% Fe d on the empty one. They begin 0.2 eV further apart than the gap's edges, so the few states that set it may be of another kind.", "Fe's d shell holds 7.11 electrons with its share of the bonds (7.10 in the bands), and that number fluctuates by ±0.78. Electrons in each orbital: t₂g 1.77; t₂g 1.75; t₂g 1.90; eg 0.91; eg 0.78.", "Fe's moment is 1.41 μB at any instant, as a root mean square along one axis, and 0.03 μB of that lasts rather than being screened. Its d states peak at about −0.9 and +0.7 eV from the middle of the gap. Peaks that lie over 1 eV away are rough, and may merge. A broad band may give none, though it holds many states. The gap is found from a self-energy that is continued from imaginary frequencies, so gaps that differ by under about 0.4 eV may differ only by noise."], "on_the_method": {"caveats": ["In their nearest 0.5 eV, the main bodies of states are 86% Fe d on the filled side and 61% Fe d on the empty one. They begin 0.2 eV further apart than the gap's edges, so the few states that set it may be of another kind."]}}, "run_times": {"this_calculation": ["Quantum ESPRESSO, DFPT@PBEsol linear-response Hubbard U with its ground state (6 atoms, 1 perturbed atom, coarse k- and q-meshes): 3.2 min on 16 vCPUs (AMD EPYC)."]}}